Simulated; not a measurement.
{"formula": "La6BiP2S3", "space_group": "C2/m", "property": "optical response and colour of a metal", "method": {"name": "r²SCAN+rVV10", "program": "dft", "known_error": "In our tests on 21 metals, its reflectance near 633 nm missed the measured one by 4 percentage points in the median, but by 19 to 28 in copper, TiN and AuAl₂, and in an earlier test by 38 in VN."}, "notes": ["The spectrum is that of independent particles, without local fields or spin–orbit coupling. The free electrons' damping isn't calculated, but taken as 0.1 eV. The transitions between bands are smeared by 0.1 eV, and their lifetimes, which would smooth peaks and dips, are left out.", "A reflectance is a flat surface's at normal incidence, and the colour is that of its mirror reflection in daylight. They and ε are means over polarisations. The film is free-standing and has that mean ε, and the sunlight is AM1.5G. The sphere is far smaller than the wavelength, and a value for a range is a mean over photon energy.", "r²SCAN+rVV10 misplaces the f levels of La, so the transitions from or to them are unreliable.", "The lowest plasmon is taken as the first energy at which ε₁ rises through zero with an ε₂ under 2, or under 5 if that zero is sharp. The strongest peak of energy loss can lie far higher."], "structure": {"cell": {"a": 18.623, "b": 4.285, "c": 8.584, "beta": 102.59}, "sites": [["La", "4i", 0.1686, 0, 0.5799], ["La", "4i", 0.174, 0, 0.095], ["La", "4i", 0.4972, 0, 0.729], ["Bi", "2a", 0, 0, 0], ["P", "4i", 0.3319, 0, 0.6646], ["S", "2c", 0, 0, 0.5], ["S", "4i", 0.3354, 0, 0.1672]], "relaxed_in": "r²SCAN+rVV10", "starting_structure": "a calculated one from the Alexandria database"}, "values": {"unscreened_plasma_energy_of_free_electrons_eV": 3.24, "least_unscreened_plasma_energy_over_polarisations_eV": 2.72, "polarisation_of_plasmon_and_onset": "in the direction in which the crystal conducts best", "lowest_plasmon_eV": 1.42, "interband_onset_eV": null, "width_of_clear_window_above_plasmon_eV": 0.15, "reflectance_percent": {"450 nm": 28, "550 nm": 26, "633 nm": 21, "650 nm": 19}, "permittivity_at_633_nm": {"ε1": 6.0, "ε2": 2.9}, "interband_ε2": {"0.5 eV": 25, "0.75 eV": 6.3, "1 eV": 2.9, "1.25 eV": 1.6, "1.5 eV": 1.4, "2 eV": 3.0, "3 eV": 6.0, "5 eV": 6.9}, "colour_CIELAB": {"L*": 57, "a*": -5, "b*": -4, "C*": 6}, "sunlight_absorbed_by_an_opaque_piece_percent": 61, "daylight_through_a_10_nm_film_percent": 60, "width_of_hyperbolic_range_eV": 0.0, "absorption_of_a_small_sphere_in_water_um2_per_um3": {"400 to 700 nm": 11, "700 to 1350 nm": 20}, "mean_interband_ε2_from_800_to_2500_nm": 5.0}, "ground_state": {"method": "r²SCAN+rVV10", "program": "dft", "energy_above_hull_meV_per_atom": 55, "magnetic_order": "none"}, "notes_on_the_results": {"notes": ["The free electrons' plasma energy is 3.24 eV (3.6 at 9° from a, 3.3 along b and 2.7 nearly perpendicular to the ab plane). The plasmon is given for light polarised in the direction in which the crystal conducts best. With the transitions between bands, the lowest plasmon lies at 1.42 eV, where that polarisation's ε₁ rises through zero and ε₂, with the free electrons' part, is 1.2.", "Up to 8 eV, the mean ε₂ of the transitions between bands has a local peak of 7.9 at 4.5 eV. For light polarised in the direction in which the crystal conducts best, the ε₂ of the transitions between bands is already over 1 at 0.3 eV, the lowest energy that is looked at, so no onset is given. But it falls under 1 higher up. Counting only energies below 5 eV, it stays there longest from 1.20 eV, and that stretch ends at 1.57 eV. It stays under 1 from the plasmon up to 1.57 eV, which is a clear window of 0.15 eV.", "At 633 nm, depending on the polarisation, the reflectance runs from 20 to 23%, a contrast of 3 points.", "Between 0.5 and 5 eV, a small sphere of it in water absorbs with its most prominent peak at 1.25 eV, where its cross-section for each volume is 64 μm² per μm³ and ε is −3.2 + 1.6i for the polarisation that absorbs most. The sphere's plasmon needs ε₁ near −3.5 and a small ε₂.", "From 6.80 eV to 7.13 eV, ε₁ is negative for one polarisation and positive for another. But to count as hyperbolic it has to be larger in size than ε₂ in both, and no such range is 0.05 eV wide. Within that stretch it comes nearest at 6.96 eV, where ε is −0.91 + 7.6i along b and 0.92 + 7.5i at 37° from c."]}, "run_times": {"this_property": ["r²SCAN+rVV10 single point with independent-particle optics (12 atoms, 200 k-points, 100-point k-mesh for the optics, 219 bands, k·p interpolation between the k-points): 60 s on 16 vCPUs (AMD EPYC)."]}}